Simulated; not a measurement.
{"formula": "Y2Zn2Si3", "space_group": "Cmcm", "property": "optical response and colour of a metal", "method": {"name": "r²SCAN", "program": "dft", "known_error": "In our tests on 21 metals, its reflectance near 633 nm missed the measured one by 4 percentage points in the median, but by 19 to 28 in copper, TiN and AuAl₂, and in an earlier test by 38 in VN."}, "notes": ["The spectrum is that of independent particles, without local fields or spin–orbit coupling. The free electrons' damping isn't calculated, but taken as 0.1 eV. The transitions between bands are smeared by 0.1 eV, and their lifetimes, which would smooth peaks and dips, are left out.", "A reflectance is a flat surface's at normal incidence, and the colour is that of its mirror reflection in daylight. They and ε are means over polarisations. The film is free-standing and has that mean ε, and the sunlight is AM1.5G. The sphere is far smaller than the wavelength, and a value for a range is a mean over photon energy. The dip is the lowest clear local minimum from 390 to 750 nm, and its place is only rough.", "The lowest plasmon is taken as the first energy at which ε₁ rises through zero with an ε₂ under 2, or under 5 if that zero is sharp. The strongest peak of energy loss can lie far higher. Over 8 eV ε₁ often grazes zero, so the plasmon can be many eV wide, and another zero could have counted. Its energy hasn't been tested against measurement."], "structure": {"cell": {"a": 4.084, "b": 18.394, "c": 6.799}, "sites": [["Y", "4c", 0, 0.0485, 0.25], ["Y", "4c", 0, 0.843, 0.25], ["Zn", "8f", 0, 0.323, 0.5665], ["Si", "4c", 0, 0.2183, 0.25], ["Si", "8f", 0, 0.4424, 0.0771]], "relaxed_in": "r²SCAN", "starting_structure": "a calculated one from the Alexandria database"}, "values": {"unscreened_plasma_energy_of_free_electrons_eV": 2.26, "least_unscreened_plasma_energy_over_polarisations_eV": 1.99, "polarisation_of_plasmon_and_onset": "along c", "lowest_plasmon_eV": 15.43, "interband_onset_eV": null, "reflectance_percent": {"450 nm": 53, "550 nm": 54, "633 nm": 57, "650 nm": 56}, "permittivity_at_633_nm": {"ε1": 0.01, "ε2": 24}, "dip_in_reflectance": {"wavelength_nm": 410, "reflectance_percent": 52}, "interband_ε2": {"0.5 eV": 94, "0.75 eV": 63, "1 eV": 50, "1.25 eV": 36, "1.5 eV": 31, "2 eV": 23, "3 eV": 17, "5 eV": 8.3}, "colour_CIELAB": {"L*": 79, "a*": 2, "b*": 2, "C*": 3}, "sunlight_absorbed_by_an_opaque_piece_percent": 40, "daylight_through_a_10_nm_film_percent": 22, "width_of_hyperbolic_range_eV": 0.0, "absorption_of_a_small_sphere_in_water_um2_per_um3": {"400 to 700 nm": 13, "700 to 1350 nm": 4.4}, "mean_interband_ε2_from_800_to_2500_nm": 52}, "ground_state": {"method": "r²SCAN", "program": "dft", "energy_above_hull_meV_per_atom": 96, "magnetic_order": "none"}, "notes_on_the_results": {"notes": ["The free electrons' plasma energy is 2.26 eV (2.0 along a, 2.3 along b and 2.5 along c). The plasmon is given for light polarised along c, where the crystal conducts best. That polarisation's ε₁ first rises through zero at 0.21 eV, but with an ε₂ of 169 that is too damped to count as a plasmon. The lowest zero that is sharp, or has little loss, is the plasmon at 15.43 eV.", "For light polarised along c, the ε₂ of the transitions between bands is already over 1 at 0.3 eV, the lowest energy that is looked at, so no onset is given. A clear window, in which it stays under 1 just above the plasmon, is looked for only where the plasmon lies under 5 eV.", "At 633 nm, by axis, ε is 4.9 + 22i along a, −2.9 + 26i along b and −2.0 + 24i along c. Depending on the polarisation, it reflects 52% along a, 60% along b and 58% along c, a contrast of 8 points.", "The absorption of a small sphere of it in water has no strong, clear peak between 0.5 and 5 eV, but rises to 62 μm² per μm³ by 5 eV. The sphere's plasmon needs ε₁ near −3.5 and a small ε₂.", "From 0.57 eV to 3.46 eV, ε₁ is negative for one polarisation and positive for another. But to count as hyperbolic it has to be larger in size than ε₂ in both, and no such range is 0.05 eV wide. Within that stretch it comes nearest at 2.48 eV, where ε is 6.3 + 18i along a, −5.3 + 17i along b and 1.2 + 21i along c."]}, "run_times": {"this_property": ["r²SCAN single point with independent-particle optics (14 atoms, 288 k-points, 154 bands, k·p interpolation between the k-points): 2.5 min on 4 vCPUs (AMD EPYC)."]}}